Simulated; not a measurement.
{"formula": "PbCdNiO4", "space_group": "Imma", "property": "magnetic ground state among collinear orders", "method": {"name": "r²SCAN+U (U = 2.4 eV on Ni)", "program": "dft", "known_error": "On oxides and halides with a U in our tests, it told rightly whether a magnet has a net moment or is an antiferromagnet in 158 of 184, missed measured ordered moments by 0.3 μB on average, and gave an order to 10 of 11 that really have none. Its competing phases and elements may have used any of our builds. Put on one zero, their energies agreed within 0.13 meV per atom in nine of ten, but about one magnetic run in fifty ended in another state."}, "notes": ["The moments are spins alone, and a site's is that within a sphere whose radius is about 0.4 of its atom's shortest bond.", "A label such as O1 counts that element's sites, in the structure's order.", "The values with spin–orbit coupling rest on a further run, with no atom moved and the spins started along c. All the others leave it out.", "In our tests on oxides of divalent Mn or Ni, the gap in r²SCAN with a U was mostly too narrow, by up to 1.8 eV."], "caution": "Some of these results are doubtful; see the notes after them.", "structure": {"cell": {"a": 6.298, "b": 6.618, "c": 8.924}, "sites": [["Pb", "4a", 0, 0, 0], ["Cd", "4e", 0, 0.25, 0.6396], ["Ni", "4c", 0.25, 0.25, 0.25], ["O", "8h", 0, 0.0369, 0.2382], ["O", "8i", 0.2316, 0.25, 0.015]], "relaxed_in": "r²SCAN+U (U = 2.4 eV on Ni)", "starting_structure": "a calculated one from the Alexandria database"}, "values": {"magnetic_order": "antiferromagnetic", "kind_of_order_is_decided_in_this_method": true, "net_moment_μB_per_formula_unit": 0.0, "site_moments_μB": {"Ni": [1.7, -1.7], "O1": [0.07, -0.07], "O2": [0.03, -0.03]}, "with_spin_orbit": {"sizes_of_spin_moments_μB": {"Ni": 1.7}}, "without_it_on_the_same_k_points": {"sizes_of_spin_moments_μB": {"Ni": 1.7}}, "list_of_orders": [{"order": "the ground state's order (spins opposed in none of the Ni–Ni pairs at 3.15 Å, all at 5.56 Å and none at 6.62 Å)", "energy_meV_per_magnetic_atom": -5.4}, {"order": "spins opposed in half of the Ni–Ni pairs at 3.15 Å, half at 5.56 Å and all at 6.62 Å", "energy_meV_per_magnetic_atom": -3.7}, {"order": "spins opposed in none of the Ni–Ni pairs at 3.15 Å, half at 5.56 Å and all at 6.62 Å", "energy_meV_per_magnetic_atom": -3.4}, {"order": "spins opposed in all of the Ni–Ni pairs at 3.15 Å, none at 5.56 Å and none at 6.62 Å", "energy_meV_per_magnetic_atom": -3.2}, {"order": "parallel spins", "energy_meV_per_magnetic_atom": 0}]}, "ground_state": {"method": "r²SCAN+U", "program": "dft", "energy_above_hull_meV_per_atom": 3}, "notes_on_the_results": {"notes": ["By their coarse meshes of k-points, the list's energies can be several meV off.", "Spins are parallel out to 3.15 Å, and opposed in all of the Ni–Ni pairs at 5.56 Å and in none at 6.30 Å. The spins form alternating (001) layers, 4.5 Å apart.", "This is the lowest state found from nine collinear starts. The list's distances and energies, per Ni, are from rougher runs with fewer k-points, on the structure relaxed from parallel spins. With the full k-points, and relaxed only where that promised a gain, this state lies 5.4 meV per Ni below parallel spins. Relaxing this order promised next to no gain, so its structure is the one to which the parallel start relaxed. The list leaves out further states, from −3.1 up.", "The electrons with a U may settle in several states, and this is the lowest that a search found in this cell.", "The ground state's band edges weren't searched for again with spin–orbit coupling, so its gap with that may be too wide."]}}